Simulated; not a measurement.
{"formula": "C14H12CoF2O6", "space_group": "P2_1/c", "property": "Bader charges", "method": {"name": "r²SCAN+rVV10, with Bader's analysis of the density", "program": "our DFT code", "known_error": "In our tests on over 100 crystals, our DFT code's and VASP's mean charges of an element differed by 0.01 e in the median, and by about 0.3 e at most, in perchlorates, where our DFT code's match a calculation with all the electrons."}, "notes": ["Sites are numbered by element in the order of the structure's list, and are given only where an element's atoms differ by 0.05 e or more.", "A Bader charge is not an oxidation state: in a salt it's usually smaller, and in an alloy it also counts how the atoms share the space.", "Our own script averages the atoms' charges, and gives any maximum of the density on a bond between two like atoms of a non-metal or metalloid to those atoms.", "The remaining notes are on the crystal's structure and ground state.", "Without a U, the gap in r²SCAN+rVV10 of a compound with moments on an open d shell can be several times too narrow.", "r²SCAN+rVV10 can choose the wrong magnetic order, or give one to a crystal that really has none."], "caution": "The crystal's structure or ground state is in some doubt; see the notes after the results.", "values": {"mean_charges_e": {"Co": 1.47, "H": 0.27, "C": 0.31, "O": -1.26, "F": -0.7}, "charges_of_unlike_sites_e": {"H1": 0.63, "H2": 0.63, "H3": 0.1, "H4": 0.08, "H5": 0.08, "H6": 0.08, "C1": 1.67, "C2": 0.0, "C3": -0.01, "C4": -0.01, "C5": 0.02, "C6": 0.02, "C7": 0.46}, "mean_basin_volumes_Å3": {"Co": 9.1, "H": 5.2, "C": 9.7, "O": 15.0, "F": 16.5}}, "structure": {"cell": {"a": 14.694, "b": 6.581, "c": 7.099, "beta": 100.21}, "sites": [["Co", "2a", 0, 0, 0], ["H", "4e", 0.0307, 0.1444, 0.401], ["H", "4e", 0.0737, 0.1312, 0.6192], ["H", "4e", 0.2071, 0.1212, 0.9128], ["H", "4e", 0.252, 0.0198, 0.392], ["H", "4e", 0.3717, 0.1694, 0.0774], ["H", "4e", 0.4158, 0.5285, 0.0645], ["C", "4e", 0.1251, 0.7327, 0.2856], ["C", "4e", 0.2208, 0.7022, 0.3894], ["C", "4e", 0.2536, 0.5072, 0.442], ["C", "4e", 0.2789, 0.63, 0.933], ["C", "4e", 0.3441, 0.4793, 0.5339], ["C", "4e", 0.3692, 0.6553, 0.0272], ["C", "4e", 0.3996, 0.6495, 0.5742], ["O", "4e", 0.0662, 0.2216, 0.5081], ["O", "4e", 0.0681, 0.5828, 0.2737], ["O", "4e", 0.1037, 0.5972, 0.7116], ["F", "4e", 0.4874, 0.6241, 0.6666]], "relaxed_in": "r²SCAN+rVV10", "starting_structure": "a measured one from the Crystallography Open Database"}, "ground_state": {"method": "r²SCAN+rVV10", "program": "our DFT code", "energy_above_hull_meV_per_atom": 206, "magnetic_order": "ferromagnetic", "kind_of_order_is_decided_in_this_method": false}, "notes_on_the_results": {"notes": ["The basins leave out 2% of the cell, where the density is under 0.001 electrons per bohr³.", "The remaining notes are on the crystal's structure and ground state.", "The magnetic order is undecided, since the lowest states are too close to rank with confidence."]}, "run_times": {"this_property": ["Our DFT code, r²SCAN+rVV10 single point with Bader charges (70 atoms, 60 k-points, spin-polarised): 1.7 min on 16 vCPUs (AMD EPYC)."]}}